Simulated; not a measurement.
{"material": "amorphous InGaZnO₄", "defect": "Ni in place of Ga", "method": "These results are calculated by density functional theory, in the hybrid HSE06 unless a key names another functional. The film is modelled by 6 periodic cells, with no surface, which were chosen from 8 for a low energy and a wide gap. First the learned potential PET-MAD-S 1.6 quenched them from the melt at about 60 K/ps, with springs to keep hot anions from pairing. r²SCAN then aged each by keeping whichever of over 100 local disturbances lowered it, and r²SCAN+rVV10 relaxed it to zero stress. Plain r²SCAN then relaxed its atoms once more. Each site is a random Ga atom of a cell. The film only relaxes about the defect, and isn't melted or annealed with it, so an impurity that was there during growth may be bonded otherwise. Our plane-wave PAW DFT code relaxed each charge at fixed volume and spin, first in r²SCAN (500 eV) from distorted starts and from the neighbouring charges' structures, and then in HSE06 (450 eV) from the best of those, and at some sites also from the bond that two holes make in the cell with nothing added, at the k-point (¼, ¼, ¼), with Γ too for the band edges. Spin–orbit coupling and zero-point motion are left out. Charged cells have Kumagai and Oba's correction, and vertical levels that of Gake et al., both in our own code, with the film's dielectric constants from perturbation theory in r²SCAN, at Γ in one to three of its cells. A carrier that is trapped away from the defect gets a point charge of its own, even in a neutral cell. Where such a neutral has one pair and no spin, the defect's point charge is shifted by the dipole of the ions' moves. With a distant carrier the correction is rough, and can be off by more than the error stated below.", "known_error": "In our tests, mostly on vacancies, H and main-group guests in oxides and nitrides, a site's thermodynamic level in HSE06 moved by 0.05 eV in VASP at the same structures (root mean square), by 0.2 in a cell four times as large, and by 0.2 with 60% more starts, which moved a mean of six sites by 0.1. Most hardly moved, and a few by 1 eV or more. Those starts moved HSE06's vertical levels by 0.4 eV, and formation energies in both HSE06 and r²SCAN by 0.2, apart from two sites in Si₃N₄. Where we compared them, HSE06's gaps of such cells lay from about 1.5 eV under measured ones (SiO₂ and AlN) to about 1 over (Nb₂O₅), so whether a level near an edge is in a real film's gap isn't settled.", "check_against_measurements": "In HSE06, eleven vertical levels in amorphous oxides were 0.9 eV from measured absorption, photoemission and detrapping energies (root mean square), which misses our bar of 0.6, though an absorption also has the attraction that these leave out. The error in a change was 1.2 eV, against 2.1 for predicting none. HSE06's thermodynamic levels in two silicate glasses failed against redox potentials in melts: under 80% of pairs were in order, and changes were worse than predicting none. A melt compensates each charge and these cells don't, and the errors follow the defect's charge, by about 1 eV for each unit.", "definitions": "A level is the Fermi level at which two relaxed charges are equal in energy, whatever barrier lies between them. A vertical level keeps the atoms of its first charge, and has no attraction between electron and hole. Each method's edges are its own highest filled and lowest empty levels of the same cell with nothing added. They can be tail states, and they and the film's own traps can lie on the miscoordinated atoms that a fast quench leaves. U is the level at which a charge gains an electron less that at which it loses one. It is given only at sites where every carrier is on or beside the defect, and the spin on the Ni changes in both steps with no bond between anions made or broken, so its mean needn't be the difference of the mean levels. A carrier counts as spread if under about half of it lies in a sphere of 15 atoms' volume. So small a cell can't hold a shallow, hydrogen-like state. A state with no unpaired electron is spin-restricted. Some vertical levels' final states were also tried with two unpaired electrons, of parallel or opposed spins, and the lowest that is on or beside the defect counts. Each method has its own state of each charge, which is the lowest that it found before any correction, except that one with a spread carrier has to be 0.7 eV lower to count, and one with a carrier trapped elsewhere 0.5 eV. Charges that weren't tried can be lower, as the film itself can trap further carriers. A bond is any contact within 0.45 Å of the covalent radii's sum that no third atom bridges at over 80°. But two cations, or two anions, that have two N or O neighbours in common count as bonded only if they share a filled orbital near the gap. Formation energies have the Fermi level at the method's own valence edge, and exchange atoms with fcc Ni and α-Ga. They leave out what the glass itself gained, where undoing the defect shows a gain. If the Ni held all the change, its formal valence would be the charge plus 3. An atom's spin or share is that in its Voronoi cell. Where a state lists contacts between the film's cations, two that have an N or O neighbour in common appear only if they share a filled orbital near the gap. A real bond can be missing from that list.", "charges_tried": ["+1", "0", "−1", "−2"], "site": "6 of 6", "place_angstrom": [5.51, 4.21, 3.62], "bonds_of_the_Ga_that_was_there_in_r2scan": "O at 1.81, O at 1.84, O at 1.84, O at 1.91 Å", "the_host_cells_atoms_by_number_of_bonds_in_r2scan": {"Ga": {"4": 10, "5": 4, "6": 1}, "In": {"5": 8, "6": 7}, "O": {"3": 29, "4": 31}, "Zn": {"3": 1, "4": 10, "5": 4}}, "structure_before_relaxing_made_from_the_r2scan_host": {"lattice_angstrom": [[10.852, 0.009, 0.116], [0.005, 11.096, 0.023], [0.115, 0.02, 10.898]], "positions_angstrom": {"Ga1": [1.98, 8.16, 0.97], "Ga2": [10.78, 1.68, 2.45], "Ga3": [3.16, 4.22, 8.77], "Ga4": [2.85, 0.72, 4.8], "Ga5": [7.01, 8.14, 6.9], "Ga6": [9.15, 3.21, 10.74], "Ga7": [-0.01, 5.17, 2.72], "Ga8": [3.76, 7.09, 9.47], "Ga9": [5.55, 5.18, 7.57], "Ga10": [4.86, 7.73, 2.02], "Ga11": [4.9, 6.99, 5.09], "Ga12": [1.64, 10.48, 9.37], "Ga13": [3.97, 1.52, 7.95], "Ga14": [0.06, 2.41, 5.04], "In15": [0.74, 5.44, 10.12], "In16": [9.33, 0.13, 10.84], "In17": [3.83, 9.48, 6.91], "In18": [6.89, 8.58, 10.39], "In19": [1.81, 6.89, 6.87], "In20": [9.7, 8.4, 8.48], "In21": [9.42, 7.43, 0.89], "In22": [0.25, 2.29, 8.01], "In23": [10.63, 9.72, 3.07], "In24": [7.03, 9.74, 2.78], "In25": [8.84, 0.07, 5.67], "In26": [7.78, 1.88, 2.81], "In27": [2.65, 11.22, 1.82], "In28": [6.36, 1.34, 10.68], "In29": [6.59, 5.05, 0.94], "O30": [7.24, 0.03, 4.24], "O31": [2.4, 2.44, 8.46], "O32": [6.36, 2.83, 1.26], "O33": [9.89, 6.07, 4.13], "O34": [5.69, 9.21, 1.35], "O35": [6.45, 10.56, 9.72], "O36": [4.61, 5.48, 9.2], "O37": [4.25, 0.77, 0.54], "O38": [7.52, 0.29, 1.38], "O39": [4.84, 8.38, 10.06], "O40": [3.23, 7.75, 5.34], "O41": [2.32, 6.85, 10.66], "O42": [8.4, 1.73, 9.76], "O43": [2.53, 4.11, 10.57], "O44": [-0.14, 0.96, 6.41], "O45": [4.26, 1.05, 6.19], "O46": [8.71, 8.5, 2.8], "O47": [10.74, 3.49, 9.83], "O48": [7.59, 7.55, 8.59], "O49": [2.96, 8.03, 8.11], "O50": [9.97, 6.67, 9.68], "O51": [7.92, 4.44, 10.33], "O52": [2.38, 10.36, 5.8], "O53": [7.41, 1.24, 6.77], "O54": [4.79, 6.08, 1.21], "O55": [9.07, 9.21, 10.45], "O56": [1.63, 5.49, 5.31], "O57": [1.62, 2.02, 1.53], "O58": [10.26, 9.62, 5.09], "O59": [10.41, 0.04, 1.59], "O60": [4.02, 0.57, 3.37], "O61": [1.85, 5.41, 2.53], "O62": [0.33, 8.14, 1.71], "O63": [2.05, 2.44, 4.96], "O64": [2.31, 9.88, 11.06], "O65": [9.35, 2.55, 1.52], "O66": [4.03, 3.65, 2.54], "O67": [5.84, 9.59, 6.77], "O68": [3.09, 8.12, 2.42], "O69": [3.36, 10.88, 8.65], "O70": [6.24, 2.58, 4.07], "O71": [5.53, 6.85, 6.8], "O72": [7.85, 7.39, 5.49], "O73": [10.42, 3.55, 6.54], "O74": [10.58, 7.14, 6.85], "O75": [5.79, 7.75, 3.66], "O76": [4.19, 3.95, 7.16], "O77": [1.3, 11.23, 3.43], "O78": [8.48, 9.68, 7.24], "O79": [10.24, 5.44, 1.14], "O80": [9.61, 1.44, 4.08], "O81": [7.25, 4.56, 7.67], "O82": [7.41, 6.98, 0.69], "O83": [0.5, 0.83, 9.68], "O84": [4.46, 5.23, 4.71], "O85": [0.61, 9.52, 8.22], "O86": [7.01, 5.08, 3.0], "O87": [1.76, 5.32, 8.25], "O88": [5.48, 2.07, 8.86], "O89": [0.21, 3.41, 3.37], "Zn90": [6.93, 10.81, 7.91], "Zn91": [4.45, 10.25, 10.31], "Zn92": [3.23, 5.01, 1.14], "Zn93": [7.74, 6.73, 3.68], "Zn94": [10.51, 5.32, 5.87], "Zn95": [1.59, 2.38, 10.54], "Zn96": [7.19, 2.69, 8.01], "Zn97": [9.67, 7.8, 5.23], "Zn98": [2.2, 3.36, 3.05], "Zn99": [2.99, 4.13, 5.66], "Zn100": [5.96, 1.13, 5.34], "Zn101": [0.63, 10.22, 6.4], "Zn102": [4.82, 1.91, 2.2], "Zn103": [8.26, 5.74, 8.96], "Zn104": [2.43, 6.71, 3.83], "Ni105": [5.51, 4.21, 3.62]}}, "gap_in_hse06_ev": 2.77, "gap_in_r2scan_ev": 1.54, "levels": [{"charges": "+1/0", "above_valence_edge_in_hse06_ev": 1.69, "below_conduction_edge_in_hse06_ev": 1.08, "above_valence_edge_in_r2scan_ev": 0.15}, {"charges": "0/−1", "above_valence_edge_in_hse06_ev": 1.68, "below_conduction_edge_in_hse06_ev": 1.09, "above_valence_edge_in_r2scan_ev": 1.25}, {"charges": "−1/−2", "above_valence_edge_in_hse06_ev": null, "below_conduction_edge_in_hse06_ev": null, "notes_on_hse06": ["Here there is no value, as a carrier is spread over the cell at charge −2."]}, {"charges": "+1/−1", "above_valence_edge_in_hse06_ev": 1.68, "below_conduction_edge_in_hse06_ev": 1.09, "above_valence_edge_in_r2scan_ev": 0.7}], "vertical_levels": [{"from_charge": "0", "to_charge": "−1", "above_valence_edge_in_hse06_ev": 2.91, "below_conduction_edge_in_hse06_ev": -0.14, "notes_on_hse06": ["Here it lies within the conduction band."]}, {"from_charge": "−1", "to_charge": "0", "above_valence_edge_in_hse06_ev": 0.42, "below_conduction_edge_in_hse06_ev": 2.35}], "states_in_hse06": [{"charge": "+1", "unpaired_electrons": 2, "carriers": "on or beside the defect", "lowest_of_the_charges_tried_at_fermi_levels": "below 1.68 eV", "formation_energy_in_r2scan_ev": 3.09, "correction_included_in_hse06_ev": 0.16, "bonds_of_the_added_Ni": "O at 1.85, O at 1.93, O at 1.95, O at 2.00 Å", "new_bonds_between_anions": ["O32–O66 at 1.45 Å"], "atoms_with_most_spin": [{"atom": "Ni105", "spin": 1.74}], "other_minima": [{"uncorrected_energy_over_this_in_hse06_ev": 1.05, "unpaired_electrons": 2, "carriers": "some trapped elsewhere in the film"}, {"uncorrected_energy_over_this_in_hse06_ev": 1.33, "unpaired_electrons": 2}, {"uncorrected_energy_over_this_in_hse06_ev": 1.38, "unpaired_electrons": 4}, {"uncorrected_energy_over_this_in_hse06_ev": 1.89, "unpaired_electrons": 0}], "unpaired_electrons_tried_in_either_method": [0, 2, 4], "starts": {"HSE06": 5, "r²SCAN": 22}, "largest_force_ev_per_angstrom": 0.045, "relaxed_positions_of_atoms_that_moved_over_0.15_angstrom": {"Ga1": [1.89, 8.31, 0.9], "Ga3": [3.08, 4.33, 8.67], "Ga4": [3.15, 0.81, 4.83], "Ga6": [9.02, 3.14, 10.84], "Ga8": [3.77, 7.21, 9.56], "Ga9": [5.61, 5.16, 7.71], "Ga10": [4.69, 7.98, 2.11], "Ga11": [4.77, 6.78, 5.13], "In16": [8.42, 0.07, 10.89], "In22": [-0.28, 2.14, 8.16], "In23": [10.33, 9.74, 2.86], "In24": [7.08, 9.05, 3.62], "In26": [7.96, 1.66, 2.94], "In27": [2.52, 11.38, 1.66], "In28": [5.68, 2.25, 10.9], "In29": [6.34, 5.22, 1.15], "O30": [7.32, -0.14, 4.27], "O32": [4.6, 3.72, 1.19], "O33": [9.97, 5.95, 4.23], "O34": [5.98, 9.29, 1.72], "O35": [6.63, 10.55, 9.8], "O38": [6.82, 1.1, 1.25], "O39": [4.79, 8.52, 10.29], "O42": [8.68, 1.73, 9.56], "O43": [2.4, 4.23, 10.48], "O45": [4.43, 1.16, 6.16], "O46": [8.69, 8.13, 2.72], "O47": [10.47, 3.64, 9.81], "O51": [7.28, 3.76, 10.84], "O52": [2.46, 10.45, 5.66], "O53": [7.53, 1.19, 6.88], "O54": [4.68, 6.42, 1.19], "O57": [1.52, 2.12, 1.37], "O58": [10.31, 9.59, 4.94], "O59": [9.32, 0.13, 1.81], "O60": [3.9, 0.32, 3.24], "O62": [0.21, 8.3, 1.5], "O63": [2.17, 2.41, 4.84], "O64": [2.23, 9.97, 10.96], "O65": [9.32, 2.69, 1.65], "O66": [4.28, 3.18, 2.49], "O68": [2.91, 8.23, 2.43], "O69": [3.39, 10.91, 8.49], "O70": [6.62, 2.53, 4.18], "O71": [5.76, 6.64, 6.63], "O72": [7.84, 7.72, 5.21], "O75": [5.48, 7.76, 3.78], "O76": [4.21, 4.09, 7.11], "O77": [0.91, 11.24, 2.92], "O80": [9.67, 1.43, 4.22], "O81": [7.28, 4.53, 8.08], "O82": [7.46, 6.65, 0.18], "O83": [0.63, 0.91, 9.61], "O84": [4.16, 5.23, 4.38], "Zn91": [4.57, 10.42, 10.03], "Zn92": [3.11, 5.32, 0.95], "Zn93": [8.09, 6.28, 3.8], "Zn94": [10.59, 5.25, 6.06], "Zn95": [1.61, 2.45, 10.36], "Zn96": [7.29, 2.6, 8.21], "Zn98": [2.29, 3.31, 2.85], "Zn100": [6.19, 1.21, 5.44], "Zn101": [0.71, 10.21, 6.27], "Zn102": [5.37, 0.05, 2.04], "Zn103": [8.16, 5.82, 9.24], "Ni105": [5.53, 3.98, 3.84]}}, {"charge": "0", "unpaired_electrons": 3, "carriers": "on or beside the defect", "formation_energy_in_r2scan_ev": 3.24, "bonds_of_the_added_Ni": "O at 1.83, O at 1.83, O at 1.83, O at 1.92 Å", "atoms_with_most_spin": [{"atom": "Ni105", "spin": 2.11}, {"atom": "O86", "spin": 0.24, "from_the_added_atom_angstrom": 1.8, "bonds": "Ni at 1.83, Zn at 1.94, In at 2.09 Å"}, {"atom": "O70", "spin": 0.2, "from_the_added_atom_angstrom": 1.8, "bonds": "Ni at 1.83, Zn at 1.96, In at 2.10 Å"}, {"atom": "O84", "spin": 0.18, "from_the_added_atom_angstrom": 1.8, "bonds": "Ni at 1.83, Ga at 1.85, Zn at 2.07 Å"}], "other_minima": [{"uncorrected_energy_over_this_in_hse06_ev": 0.04, "unpaired_electrons": 1}, {"uncorrected_energy_over_this_in_hse06_ev": 1.58, "unpaired_electrons": 3, "carriers": "some away from the defect"}, {"uncorrected_energy_over_this_in_hse06_ev": 1.58, "unpaired_electrons": 1, "carriers": "some spread over the cell"}], "unpaired_electrons_tried_in_either_method": [1, 3], "starts": {"HSE06": 4, "r²SCAN": 17}, "largest_force_ev_per_angstrom": 0.011}, {"charge": "−1", "unpaired_electrons": 2, "carriers": "on or beside the defect", "lowest_of_the_charges_tried_at_fermi_levels": "above 1.68 eV", "formation_energy_in_r2scan_ev": 4.49, "correction_included_in_hse06_ev": 0.12, "bonds_of_the_added_Ni": "O at 1.91, O at 1.94, O at 1.95, O at 2.00 Å", "atoms_with_most_spin": [{"atom": "Ni105", "spin": 1.74}], "other_minima": [{"uncorrected_energy_over_this_in_hse06_ev": 0.11, "unpaired_electrons": 2}], "unpaired_electrons_tried_in_either_method": [0, 2], "starts": {"HSE06": 3, "r²SCAN": 15}, "largest_force_ev_per_angstrom": 0.025, "relaxed_positions_of_atoms_that_moved_over_0.15_angstrom": {"O30": [7.21, -0.18, 4.38], "O70": [6.23, 2.43, 3.95], "O84": [4.21, 5.44, 4.48], "O86": [7.13, 4.93, 3.07], "Zn93": [7.74, 6.57, 3.79], "Zn102": [4.9, 1.93, 2.34], "Zn104": [2.54, 6.57, 3.8]}}, {"charge": "−2", "unpaired_electrons": 1, "carriers": "some spread over the cell", "bonds_of_the_added_Ni": "O at 1.91, O at 1.94, O at 1.95, O at 2.00 Å", "atoms_with_most_spin": [{"atom": "Ni105", "spin": 1.73}], "other_minima": [{"uncorrected_energy_over_this_in_hse06_ev": 0.0, "unpaired_electrons": 3}, {"uncorrected_energy_over_this_in_hse06_ev": 0.13, "unpaired_electrons": 1}], "unpaired_electrons_tried_in_either_method": [1, 3], "starts": {"HSE06": 5, "r²SCAN": 14}, "largest_force_ev_per_angstrom": 0.02, "relaxed_positions_of_atoms_that_moved_over_0.15_angstrom": {"O30": [7.21, -0.15, 4.35], "O70": [6.24, 2.45, 3.95], "O84": [4.2, 5.45, 4.47], "O86": [7.11, 4.98, 3.07], "Zn102": [4.9, 1.94, 2.33], "Zn104": [2.52, 6.58, 3.8]}}]}